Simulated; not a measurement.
{"formula": "LiCmCl4", "space_group": "I4_1/a", "property": "magnetocrystalline anisotropy and orbital moments", "method": {"name": "r²SCAN with spin–orbit coupling, in the projected form, self-consistently", "program": "dft", "known_error": "On insulators with first-row d³ or high-spin d⁵ ions in our tests, it missed the measured anisotropy by up to 0.35 meV per magnetic atom. On eight of those in the DFT code, second variation missed by up to 0.13 meV, which was half of that crystal's measured value, and gave the wrong sign for one with a tiny anisotropy. r²SCAN has no unique form for spins that can tilt. On 60 random magnets with small cells, in the DFT code but with older PAW data and coarser k-meshes, the spin–orbit part in its multicollinear form, which we trust less, differed from the projected form's by a median of 21%, and had the other sign for 6."}, "notes": ["These values belong to the calculated collinear order, which may well not be the real one, and another order would have others.", "The anisotropy is for 0 K, and includes the dipolar energy.", "The remaining notes are on the crystal's structure and ground state.", "Nearly all the compounds of Cm from which the hull is built are copies of like elements' compounds, so a missing competing phase is likelier than usual.", "The gap of a halide in r²SCAN is typically 25 to 35% too narrow, by our tests.", "With spin–orbit coupling a gap in r²SCAN is usually too narrow, so it needn't be nearer the real one than the gap without.", "r²SCAN can choose the wrong magnetic order, or give one to a crystal that really has none."], "caution": "The crystal's structure or ground state is in some doubt; see the notes after the results.", "values": {"anisotropy_constant_MJ_per_m3": 0.61, "anisotropy_energy_meV_per_magnetic_atom": 0.54, "easy_axis": "c", "direction_is_clear_of_the_known_error": true}, "structure": {"origin_choice": 2, "cell": {"a": 6.513, "c": 13.341}, "sites": [["Li", "4a", 0, 0.25, 0.125], ["Cm", "4b", 0, 0.25, 0.625], ["Cl", "16f", 0.1684, 0.0307, 0.795]], "relaxed_in": "r²SCAN", "starting_structure": "a guess, made by putting other elements into another crystal's structure, with its cell estimated from like compounds, by learned potentials and a fit to DFT's volumes"}, "ground_state": {"method": "r²SCAN", "program": "dft", "energy_above_hull_meV_per_atom": 5, "magnetic_order": "ferromagnetic", "kind_of_order_is_decided_in_this_method": false}, "notes_on_the_results": {"notes": ["The anisotropy is from self-consistent runs with spin–orbit coupling, which is too strong in a 5f shell for second variation. In r²SCAN, without the coupling, the spin moments within atomic spheres are Cm 6.75 μB. Without spin–orbit coupling, and on a rough k-mesh, the gap is about 3.8 eV. With the coupling, the narrowest in the self-consistent runs is 3.47 eV.", "The easy axis is c. Spins at right angles to it, along [110], cost 0.54 meV per magnetic atom more, so K = 0.61 MJ/m³.", "The half-filled 5f shell's orbital moment isn't found here, so no magnetisation, anisotropy field or hardness is given. None of our tests had such a shell.", "The dipolar part is summed over the spin density of the run without spin–orbit coupling. It leaves out each atom's field on itself, taking an atom to be all the points that lie nearest to it.", "In its projected form, r²SCAN sees the spin density only along the direction that is being tested, so a tilt of the spins away from that direction has no exchange field.", "The finest k-mesh has 128 points, with a smearing of 0.05 eV. The directions are compared by their free energies at that smearing. The PAW data and the cutoff, of 528 eV, are the defaults of the DFT code.", "The remaining notes are on the crystal's structure and ground state.", "The magnetic order is undecided, since the lowest states are too close to rank with confidence."]}, "run_times": {"this_property": ["r²SCAN single point (12 atoms, 32 k-points, spin-polarised): 11 s on 8 vCPUs (Intel Xeon).", "NumPy and SciPy, dipolar sum over the spin density: 9 s on 8 vCPUs (Intel Xeon).", "r²SCAN single point with force-theorem magnetic anisotropy, continued from the converged state (12 atoms, 32 k-points, spin-polarised): 37 s on 8 vCPUs (Intel Xeon).", "r²SCAN+SOC single point, 6 runs (12 atoms, non-collinear): from 14 s (32 k-points) to 62 s (128 k-points) on 8 vCPUs (Intel Xeon), summing to 3.6 min.", "Together these used 36 vCPU-minutes."]}}